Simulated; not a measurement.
{"formula": "ZrIr2", "space_group": "I4_1/amd", "property": "orbital make-up of the electronic states", "method": {"name": "r²SCAN, with Löwdin's projections of the states", "program": "our DFT code", "known_error": "In our tests on 61 crystals, our DFT code and VASP agreed within 0.05 eV on a centre and 1 point on a share nine times in ten, but another choice of orbitals often changes a share by 10 to 60% of itself, and typically moves a centre by 0.1 eV, or by 0.3 for an early metal's d and 0.7 for a metal's p."}, "notes": ["Our DFT code projects the states on free atoms' orbitals, made orthogonal by Löwdin's method, and our own script averages over energy, so counts and shares are approximate.", "A shell's centre is the mean energy of the middle 80% of its filled states, over all its element's atoms, and its marks are the means around their 10% and 90% points. Its count includes its share of the bonds, so a formally empty shell has one too.", "Energies are from the Fermi level, and states are counted down to −12 eV, or −17 for Zr 4d. A shell may have gaps between its marks, so its centre is a mean and needn't be a level. Weight in a distant band can pull a mark far out, and the centre too.", "Densities of states are of both spins, and are converged to about 5%, except beside narrow peaks and in dips. Those at the Fermi level are averaged over about 0.1 eV, so beside a steep edge they take in its tail.", "The rest of the states lies in shells that aren't named, such as most elements' outer s, or in no orbital, as between the atoms. Most metals' empty p shells aren't projected on, so their neighbours' counts and shares take in part of that weight.", "These states are calculated without spin–orbit coupling, which would split Ir 5d."], "structure": {"origin_choice": 2, "cell": {"a": 3.956, "c": 24.832}, "sites": [["Zr", "8e", 0, 0.25, 0.2985], ["Ir", "8e", 0, 0.25, 0.1247], ["Ir", "8e", 0, 0.25, 0.7934]], "relaxed_in": "r²SCAN", "starting_structure": "a calculated one from the Alexandria database"}, "values": {"filled_shells": {"Zr 4d": {"electrons_per_atom": 3.0, "centre_eV": -3.01, "lower_mark_eV": -5.5, "upper_mark_eV": -0.7}, "Ir 5d": {"electrons_per_atom": 7.9, "centre_eV": -2.92, "lower_mark_eV": -5.2, "upper_mark_eV": -0.8}}, "states_at_the_fermi_level_per_eV_per_atom": 0.52, "mean_states_per_eV_per_atom_in_ranges_from_the_fermi_level": {"−1.5 to 0 eV": 0.99, "−0.3 to 0 eV": 0.71, "0 to 0.3 eV": 0.45, "0 to 1.5 eV": 0.35}, "shares_at_the_fermi_level_percent": {"Ir 5d": 59, "Zr 4d": 22, "the rest": 18}, "states_at_the_fermi_level_per_eV_per_atom_of_its_element": {"Zr 4d": 0.35, "Ir 5d": 0.47}}, "ground_state": {"method": "r²SCAN", "program": "our DFT code", "energy_above_hull_meV_per_atom": 0, "magnetic_order": "none"}, "notes_on_the_results": {"notes": ["Within 1.5 eV of the Fermi level the density of states, per eV and atom and averaged over about 0.1 eV, is highest (1.22) at −1.10 eV. Within 1.5 eV of the Fermi level it is lowest (0.24) at +0.60 eV."]}, "run_times": {"this_property": ["Our DFT code, r²SCAN single point with density of states (12 atoms, 9×9×9 k-mesh, 17×17×17 k-mesh for the density of states): 62 s on 16 vCPUs (Intel Xeon)."]}}